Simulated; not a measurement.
{"formula": "BaBi2SnS6", "space_group": "R3", "property": "electronic permittivity and Born charges", "method": {"name": "HSE06 perturbation theory, with the ions held, on the structure from r²SCAN+rVV10", "program": "dft", "known_error": "In our tests of HSE06 on 19 crystals without moments, the electronic permittivity was typically 2% from the measured one, and at worst 35% too low."}, "notes": ["The indices and the reflectance, at normal incidence, hold well below the gap and above the vibrations, and the polarisability is by Clausius and Mossotti's relation. A single permittivity is a mean over directions, and the single index and the reflectance follow from the mean electronic permittivity. The principal indices are listed lowest first, and the birefringence is their spread.", "Tensors have x along a and y in the plane of a and b, and a Born tensor is that of the atom at its site's listed position, with a row for each direction of the field. An element's sites are numbered in the structure's order.", "The structure's stability wasn't tested in HSE06.", "The values leave out spin–orbit coupling.", "The remaining notes are on the crystal's structure and ground state.", "Without spin–orbit coupling, the gap in r²SCAN+rVV10 of a compound of Pb, Bi or Po can be far wider than the real one, as it is in PbTe and Bi₂Te₃.", "With spin–orbit coupling a gap in r²SCAN+rVV10 is usually too narrow, so it needn't be nearer the real one than the gap without."], "caution": "Some of these results are doubtful; see the notes after them.", "values": {"electronic_permittivity": 8.98, "refractive_index": 3.0, "principal_refractive_indices": [2.989, 3.0, 3.0], "birefringence": 0.011, "reflectance_below_the_gap": 0.25, "electronic_polarisability_Å3_per_formula_unit": 47.3, "electronic_permittivity_tensor": [[9.0, 0, 0], [0, 9.0, 0], [0, 0, 8.93]], "born_charges_e": [{"site": "Ba", "mean": 2.75, "tensor": [[2.9, 0.17, 0], [-0.17, 2.9, 0], [0, 0, 2.44]]}, {"site": "Bi1", "mean": 5.84, "tensor": [[6.31, -1.33, 0], [1.33, 6.31, 0], [0, 0, 4.9]]}, {"site": "Bi2", "mean": 5.91, "tensor": [[5.42, 1.15, 0], [-1.15, 5.42, 0], [0, 0, 6.9]]}, {"site": "Sn", "mean": 4.32, "tensor": [[4.3, 0.68, 0], [-0.68, 4.3, 0], [0, 0, 4.36]]}, {"site": "S1", "mean": -3.1, "tensor": [[-3.45, 0.2, -1.67], [0.46, -3.05, 0.09], [-2.13, 0.19, -2.79]]}, {"site": "S2", "mean": -3.17, "tensor": [[-3.84, 0.73, -1.58], [0.91, -2.28, 1.3], [-1.08, 1.2, -3.41]]}]}, "structure": {"cell": {"a": 7.082, "c": 18.831}, "sites": [["Ba", "3a", 0, 0, 0], ["Bi", "3a", 0, 0, 0.2113], ["Bi", "3a", 0, 0, 0.7272], ["Sn", "3a", 0, 0, 0.5274], ["S", "9b", 0.0311, 0.3449, 0.1231], ["S", "9b", 0.0894, 0.7219, 0.2843]], "relaxed_in": "r²SCAN+rVV10", "starting_structure": "a calculated one from the Alexandria database"}, "ground_state": {"method": "r²SCAN+rVV10", "program": "dft", "energy_above_hull_meV_per_atom": 112, "magnetic_order": "none"}, "notes_on_the_results": {"notes": ["Those differ slightly, which adds to the error of any difference between the runs, and can by itself fail a check.", "The field's first k-mesh was too coarse, so HSE06's response is from a finer one.", "Where the gap without exact exchange is narrow or closed, as it is here, HSE06's electronic permittivity can be far off. In our test on PbS, as HSE06 relaxed it, it was 24% too low."]}, "run_times": {"this_property": ["HSE06 single point (10 atoms, 16 k-points): 22 s on 16 vCPUs (Intel Xeon).", "HSE06 DFPT permittivity and Born charges with their ground state (10 atoms, 16 k-points): 6.7 min on 16 vCPUs (Intel Xeon).", "r²SCAN DFPT permittivity and Born charges with their ground state (10 atoms, 16 k-points): 2.6 min on 4 vCPUs (Intel Xeon).", "r²SCAN DFPT permittivity and Born charges with their ground state (10 atoms, 4×4×4 k-mesh, further k-points of its own for the field's response): 53 s on 16 vCPUs (Intel Xeon).", "HSE06 DFPT permittivity and Born charges with their ground state (10 atoms, 4×4×4 k-mesh, further k-points of its own for the field's response): 97 s on 32 vCPUs (Intel Xeon).", "Together these used 3.2 vCPU-hours."]}}